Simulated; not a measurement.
{"formula": "Y2Mo2O7", "space_group": "I4_1/a", "property": "electric field gradients and quadrupole couplings", "method": {"name": "r²SCAN+U (U = 2.7 eV on Mo)", "program": "dft", "known_error": "In our tests on 74 crystals, none a known magnet or with a U, 83 quadrupole couplings lay typically 10% from the measured ones, but small ones can be far off, and in four salts with nearly degenerate d orbitals Fe's Mössbauer splittings were mostly 1.6 to 3 times too large."}, "notes": ["The gradients are for atoms at rest. Vzz is the tensor's principal value of largest size. A coupling is the size of eQVzz/h, for the isotope's tabulated quadrupole moment Q (Stone, IAEA, INDC(NDS)-0833, 2021). A site's number counts its element's sites in the structure's order.", "The gradients are those of the magnetic state, whose order, uneven filling of the orbitals or slight distortion can give a site a gradient or an asymmetry that the structure's symmetry forbids. Where it makes a site's atoms differ, the largest is given. An NQR line leaves out the hyperfine field of that order, which would split it.", "The remaining notes are on the crystal's structure and ground state.", "The gap in r²SCAN+U may be too narrow, but a U on Mo or W can also open a gap in a crystal that is really a metal.", "r²SCAN+U can choose the wrong magnetic order, or give one to a crystal that really has none.", "With a U, an order of the d orbitals can distort a crystal far more than it really does."], "caution": "Some of these results are doubtful; see the notes after them.", "values": {"sites": {"Y": {"Vzz_1e21_V_per_m2": -10.9, "asymmetry": 0.69}, "Mo": {"Vzz_1e21_V_per_m2": 11.9, "asymmetry": 0.56, "isotope": "95Mo", "quadrupole_coupling_size_MHz": 6.32, "highest_NQR_line_MHz": 1.8}, "O1": {"Vzz_1e21_V_per_m2": 0.032, "asymmetry": 0.0, "Vzz_axis": "along c", "isotope": "17O", "quadrupole_coupling_size_MHz": 0.02, "highest_NQR_line_MHz": 0.006}, "O2": {"Vzz_1e21_V_per_m2": -1.85, "asymmetry": 0.98, "isotope": "17O", "quadrupole_coupling_size_MHz": 1.14, "highest_NQR_line_MHz": 0.303}, "O3": {"Vzz_1e21_V_per_m2": -2.08, "asymmetry": 0.58, "Vzz_axis": "at 78° to its shortest bond (to Mo)", "isotope": "17O", "quadrupole_coupling_size_MHz": 1.28, "highest_NQR_line_MHz": 0.365}}}, "structure": {"origin_choice": 2, "cell": {"a": 7.288, "c": 10.278}, "sites": [["Y", "8c", 0, 0, 0], ["Mo", "8d", 0, 0, 0.5], ["O", "4a", 0, 0.25, 0.125], ["O", "8e", 0, 0.25, 0.413], ["O", "16f", 0.2102, 0.0337, 0.6334]], "relaxed_in": "r²SCAN+U (U = 2.7 eV on Mo)", "starting_structure": "a measured one from the Crystallography Open Database"}, "ground_state": {"method": "r²SCAN+U", "program": "dft", "energy_above_hull_meV_per_atom": 0, "magnetic_order": "ferromagnetic"}, "notes_on_the_results": {"notes": ["By Löwdin's projections, O1's p orbital along the axis of Vzz holds 1.68 electrons, and the two across it 1.68 each on average; O2's p orbital along the axis of Vzz holds 1.70 electrons, and the two across it 1.66 each on average; O3's p orbital along the axis of Vzz holds 1.71 electrons, and the two across it 1.65 each on average. These counts move charge from anions to cations, so they compare only between sites with like neighbours, and to about 0.03 electron. So small an imbalance says little about the gradient.", "Where the asymmetry is near 1, Vzz's sign and axis say little.", "The remaining notes are on the crystal's structure and ground state.", "The crystal's relaxation began in space group Fd-3m with 22 atoms in the primitive cell, and didn't keep that symmetry.", "The electrons with a U may settle in several states, and this is the lowest that a search found in this cell."]}, "run_times": {"this_property": ["r²SCAN+U single point with electric field gradients (22 atoms, 6×6×6 k-mesh, spin-polarised): 35 s on 16 vCPUs (AMD EPYC).", "r²SCAN+U single point (22 atoms, 6×6×6 k-mesh, spin-polarised): 31 s on 16 vCPUs (Intel Xeon).", "Together these used 18 vCPU-minutes."]}}